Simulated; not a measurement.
{"formula": "SrPdGa3", "space_group": "Cmcm", "property": "a calculation that gave no result", "of": {"calculation": "a search for hops in a learned potential", "settings": {"ion": "Ga", "by": "vacancy"}}, "method": {"name": "a search for hops in a learned potential, for the crystal as relaxed in r²SCAN", "program": "UPET 0.3.1, and the DFT code"}, "structure": {"cell": {"a": 6.431, "b": 10.451, "c": 5.991}, "sites": [["Sr", "4c", 0, 0.2351, 0.25], ["Pd", "4c", 0, 0.9011, 0.25], ["Ga", "4c", 0, 0.6599, 0.25], ["Ga", "8e", 0.2804, 0, 0]], "relaxed_in": "r²SCAN", "starting_structure": "a calculated one from the Materials Project"}, "ground_state": {"method": "r²SCAN", "program": "dft", "energy_above_hull_meV_per_atom": 0, "magnetic_order": "none"}, "notes_on_the_results": {"notes": ["No barrier is given for Ga by vacancies in all three directions, since the lowest path that was found between Ga's own sites needs a hop of 4.26 Å, while Pd's lie 2.52 Å from them, so that a cycle of jumps through those, which isn't tried, may be lower. So DFT had no sound path to calculate. The search ran in the learned potential PET-MAD, in a supercell of 60 atoms that repeats every 10.5 Å, with the crystal's lattice held. The vacancy and its saddles were then relaxed again in a cell of 240 atoms (16.2 Å), whose energies are given. The vacancy is lowest at Ga1. It is 0.25 eV higher at Ga2. Energies are counted from the vacancy's lowest form. The vacancy's lowest hops are one from Ga1 to Ga2, of 2.65 Å, with its saddle at 0.70 eV; one from Ga2 to Ga2, of 3.00 Å along c, at 1.26 eV; one from Ga2 to Ga2, of 2.82 Å along a, at 1.31 eV; one from Ga2 to Ga2, of 3.61 Å along a, at 1.78 eV; one from Ga1 to Ga2, of 4.26 Å, at 2.38 eV. Of 12 candidate hops, 7 were followed to a saddle. As the potential relaxes them, without DFT, the hops that it followed to a saddle cross the crystal in all three directions at 2.38 eV, which fails a check and may be far off. That figure doesn't count as a value. Every barrier, place, length and energy here, but the perfect crystal's, comes from structures that the learned potential relaxed and DFT didn't. In the supercell the potential has 0.69 eV for the saddle that limits its own easiest path, and on the same structures, with no atom moved, a second potential, PET-OMat, has 0.62 eV."]}, "run_times": {"this_calculation": ["The learned potential PET-MAD, relaxations and nudged elastic bands for a vacancy's hops, then single points of the smaller cell in PET-OMat (59 atoms, at least 7 paths, minima and saddles relaxed again with 239 atoms): 4.5 min on 16 vCPUs (AMD EPYC)."]}}